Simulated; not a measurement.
{"formula": "C3H5CuN4S", "space_group": "P2_1/c", "property": "Bader charges", "method": {"name": "r²SCAN+rVV10, with Bader's analysis of the density", "program": "our DFT code", "known_error": "In our tests on over 100 crystals, our DFT code's and VASP's mean charges of an element differed by 0.01 e in the median, and by about 0.3 e at most, in perchlorates, where our DFT code's match a calculation with all the electrons."}, "notes": ["Sites are numbered by element in the order of the structure's list, and are given only where an element's atoms differ by 0.05 e or more.", "A Bader charge is not an oxidation state: in a salt it's usually smaller, and in an alloy it also counts how the atoms share the space.", "Our own script averages the atoms' charges, and gives any maximum of the density on a bond between two like atoms of a non-metal or metalloid to those atoms.", "The remaining notes are on the crystal's structure and ground state.", "r²SCAN+rVV10 puts Cu's and Ag's filled d levels too high, so such a compound's gap is typically 0.6 to 1.1 eV too narrow, and can close."], "structure": {"cell": {"a": 8.623, "b": 6.416, "c": 10.686, "beta": 106.98}, "sites": [["Cu", "4e", 0.008, 0.0877, 0.3465], ["C", "4e", 0.1744, 0.0091, 0.1435], ["C", "4e", 0.3543, 0.6819, 0.1021], ["C", "4e", 0.4837, 0.2096, 0.8731], ["N", "4e", 0.0582, 0.1956, 0.6192], ["N", "4e", 0.0965, 0.1416, 0.2013], ["N", "4e", 0.111, 0.233, 0.5169], ["N", "4e", 0.1853, 0.0818, 0.0296], ["H", "4e", 0.2755, 0.7051, 0.0027], ["H", "4e", 0.3684, 0.5147, 0.12], ["H", "4e", 0.408, 0.2376, 0.7733], ["H", "4e", 0.4186, 0.2308, 0.4393], ["H", "4e", 0.5012, 0.542, 0.6108], ["S", "4e", 0.2419, 0.7323, 0.7134]], "relaxed_in": "r²SCAN+rVV10", "starting_structure": "a measured one from the Crystallography Open Database"}, "values": {"mean_charges_e": {"Cu": 0.73, "C": 0.27, "N": -0.47, "H": 0.04, "S": 0.12}, "charges_of_unlike_sites_e": {"C1": 0.9, "C2": -0.08, "C3": 0.0, "N1": -0.22, "N2": -0.76, "N3": -0.21, "N4": -0.68, "H1": 0.09, "H2": 0.05, "H3": 0.01, "H4": 0.04, "H5": 0.03}, "mean_basin_volumes_Å3": {"Cu": 13.7, "C": 8.6, "N": 11.6, "H": 6.5, "S": 23.0}}, "ground_state": {"method": "r²SCAN+rVV10", "program": "our DFT code", "energy_above_hull_meV_per_atom": 279, "magnetic_order": "none"}, "run_times": {"this_property": ["Our DFT code, r²SCAN+rVV10 single point with Bader charges (56 atoms, 72 k-points): 31 s on 16 vCPUs (AMD EPYC)."]}}